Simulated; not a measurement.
{"series": "Capture at the (0/-1) level of Al_C in diamond, alone and with a neighbouring defect", "what_changes": "the neighbour", "about": "These values are gathered from the members' own records, and the series may have further members that aren't given here. A pair of members is compared in the methods that have both. The methods disagree on it if two put it in opposite orders, each by more than any stated margin, and it's otherwise too close to tell if one is within that margin. Signs are counted likewise. A percentage is null where the mean size is within the margin. Agreement between methods doesn't show that they're right.", "quantities": [{"quantity": "the level above the valence band, in eV", "methods_and_checks": ["DFT, in supercells of 120 to 224 sites, with the screened hybrid HSE06, r²SCAN with 1/ε∞ of exact exchange (DD-r²SCAN), the middle-range hybrid HISS and plain r²SCAN. Each has its own band edges and its own curves, along the line between the two charges' minima. A small v is a vacancy. HSE06's levels passed their lab check, missing 55 measured ones, mostly in Si, Ge and GaN, by 0.13 eV on average (10% of the gap), while HISS's and r²SCAN's failed it. HSE06's differences within a host missed by 0.14 eV, nearly their own mean size, its only three in oxides were about 0.4 eV too shallow, and no gate oxide or silicon nitride was checked."], "members": [{"member": "Al_C", "note": "Its own record has further notes.", "HSE06": 0.9, "DD-r²SCAN": 1.01, "HISS": 1.09, "r²SCAN": 0.58}, {"member": "Al_C–v_C", "DD-r²SCAN": 1.47, "HISS": 1.6, "r²SCAN": 1.01}, {"member": "Al_C–H_i", "note": "Its own record has further notes.", "HSE06": 4.41, "DD-r²SCAN": 4.37, "HISS": 4.75, "r²SCAN": 3.7}, {"member": "Al_C–Be_C", "note": "Its own record has further notes.", "HSE06": 1.26, "r²SCAN": 0.92}, {"member": "Al_C–B_C", "HSE06": 2.24, "DD-r²SCAN": 2.25, "HISS": 2.49, "r²SCAN": 1.71}, {"member": "Al_C–C_i", "note": "Its own record has further notes.", "HSE06": 2.47, "DD-r²SCAN": 2.45, "HISS": 2.74, "r²SCAN": 1.88}, {"member": "Al_C–N_C", "note": "Its own record has further notes.", "HSE06": 4.71, "DD-r²SCAN": 4.68, "HISS": 5.1, "r²SCAN": 4.0}, {"member": "Al_C–O_C", "note": "Its own record has further notes.", "HSE06": 2.99, "DD-r²SCAN": 3.21, "HISS": 3.45, "r²SCAN": 2.55}, {"member": "Al_C–Mg_C", "note": "Its own record has further notes. In Al_C–Mg_C(0), Mg has left its site. In Al_C–Mg_C(-1), Mg has left its site.", "HSE06": 1.49, "DD-r²SCAN": 1.6, "HISS": 1.68, "r²SCAN": 1.16}, {"member": "Al_C–Al_C", "note": "Its own record has further notes. In Al_C–Al_C(0), Al has left its site. In Al_C–Al_C(-1), Al has left its site.", "HSE06": 4.01, "DD-r²SCAN": 4.02, "HISS": 4.39, "r²SCAN": 3.36}, {"member": "Al_C–Si_C", "note": "Its own record has further notes.", "HSE06": 3.07, "DD-r²SCAN": 3.27, "HISS": 3.4, "r²SCAN": 2.67}, {"member": "Al_C–S_C", "HSE06": 4.48, "DD-r²SCAN": 4.7, "HISS": 5.02, "r²SCAN": 3.96}, {"member": "Al_C–Ge_C", "note": "Its own record has further notes.", "HSE06": 3.09, "DD-r²SCAN": 3.25, "HISS": 3.39, "r²SCAN": 2.65}, {"member": "Al_C–Sn_C", "note": "Its own record has further notes. In Al_C–Sn_C(0), Al has left its site. In Al_C–Sn_C(-1), Al has left its site.", "HSE06": 3.55, "DD-r²SCAN": 3.75, "HISS": 3.93, "r²SCAN": 3.11}]}, {"quantity": "the mean of the two charges' relaxation energies, in eV", "methods_and_checks": ["DFT, in supercells of 120 to 224 sites, with the screened hybrid HSE06, r²SCAN with 1/ε∞ of exact exchange (DD-r²SCAN), the middle-range hybrid HISS and plain r²SCAN. Each has its own band edges and its own curves, along the line between the two charges' minima. A small v is a vacancy. These missed their lab check: 20 in HSE06, mostly in GaN, were too large by 0.17 eV on average (53% of their mean), as an offset and not a factor, though changes within a host were good to 28%."], "members": [{"member": "Al_C", "note": "Its own record has further notes. r²SCAN's rests on an extended curve.", "DD-r²SCAN": 0.24, "r²SCAN": 0.08}, {"member": "Al_C–v_C", "note": "r²SCAN's rests on an extended curve.", "HSE06": 0.13, "DD-r²SCAN": 0.2, "HISS": 0.35, "r²SCAN": 0.04}, {"member": "Al_C–H_i", "note": "Its own record has further notes. HSE06's, DD-r²SCAN's, HISS's and r²SCAN's rest on an extended curve.", "HSE06": 2.28, "DD-r²SCAN": 2.36, "HISS": 2.63}, {"member": "Al_C–Be_C", "note": "Its own record has further notes. r²SCAN's rests on an extended curve.", "HSE06": 0.28, "HISS": 0.38}, {"member": "Al_C–B_C", "HSE06": 0.48, "DD-r²SCAN": 0.49, "HISS": 0.55, "r²SCAN": 0.41}, {"member": "Al_C–C_i", "note": "Its own record has further notes.", "HSE06": 0.96, "DD-r²SCAN": 1.13, "HISS": 1.3, "r²SCAN": 0.96}, {"member": "Al_C–N_C", "note": "Its own record has further notes. HSE06's, DD-r²SCAN's, HISS's and r²SCAN's rest on an extended curve.", "HSE06": 1.69, "DD-r²SCAN": 1.75, "HISS": 1.98, "r²SCAN": 1.51}, {"member": "Al_C–O_C", "note": "Its own record has further notes.", "HSE06": 0.81, "DD-r²SCAN": 0.86, "HISS": 0.92, "r²SCAN": 0.76}, {"member": "Al_C–Mg_C", "note": "Its own record has further notes. In Al_C–Mg_C(0), Mg has left its site. In Al_C–Mg_C(-1), Mg has left its site.", "HSE06": 0.19, "DD-r²SCAN": 0.21, "r²SCAN": 0.08}, {"member": "Al_C–Al_C", "note": "Its own record has further notes. In Al_C–Al_C(0), Al has left its site. In Al_C–Al_C(-1), Al has left its site. HSE06's, DD-r²SCAN's, HISS's and r²SCAN's rest on an extended curve.", "HSE06": 1.87, "DD-r²SCAN": 1.93, "HISS": 2.18}, {"member": "Al_C–Si_C", "note": "Its own record has further notes.", "HSE06": 0.62, "DD-r²SCAN": 0.66, "HISS": 0.65, "r²SCAN": 0.63}, {"member": "Al_C–S_C", "HSE06": 0.57, "DD-r²SCAN": 0.57, "HISS": 0.62, "r²SCAN": 0.52}, {"member": "Al_C–Ge_C", "note": "Its own record has further notes.", "DD-r²SCAN": 0.62, "HISS": 0.62, "r²SCAN": 0.57}, {"member": "Al_C–Sn_C", "note": "Its own record has further notes. In Al_C–Sn_C(0), Al has left its site. In Al_C–Sn_C(-1), Al has left its site.", "HSE06": 0.47, "DD-r²SCAN": 0.49, "HISS": 0.54, "r²SCAN": 0.42}]}, {"quantity": "the classical barrier to capturing an electron, in eV, where the level is in the gap and the curves give one under 2.5", "methods_and_checks": ["DFT, in supercells of 120 to 224 sites, with the screened hybrid HSE06, r²SCAN with 1/ε∞ of exact exchange (DD-r²SCAN), the middle-range hybrid HISS and plain r²SCAN. Each has its own band edges and its own curves, along the line between the two charges' minima. A small v is a vacancy. These missed their lab check: half of 16 in HSE06 were 0.12 to 2.3 eV where the measured activation energy is under 0.09, so a high one doesn't show that the real capture is slow."], "members": [{"member": "Al_C", "note": "Its own record has further notes. HSE06's is over 2.5."}, {"member": "Al_C–v_C", "note": "HSE06's is over 2.5."}, {"member": "Al_C–H_i", "note": "Its own record has further notes. HSE06's, DD-r²SCAN's and HISS's rest on an extended curve."}, {"member": "Al_C–Be_C", "note": "Its own record has further notes. HSE06's is over 2.5."}, {"member": "Al_C–B_C", "note": "HSE06's is over 2.5."}, {"member": "Al_C–C_i", "note": "Its own record has further notes. HSE06's is 0.5 to 1.0, by where the extension begins. DD-r²SCAN's, HISS's and r²SCAN's rest on an extended curve."}, {"member": "Al_C–N_C", "note": "Its own record has further notes. HSE06's, DD-r²SCAN's, HISS's and r²SCAN's rest on an extended curve."}, {"member": "Al_C–O_C", "note": "Its own record has further notes. HSE06's is not found, as the level stops moving."}, {"member": "Al_C–Mg_C", "note": "Its own record has further notes. In Al_C–Mg_C(0), Mg has left its site. In Al_C–Mg_C(-1), Mg has left its site. HSE06's is over 2.5."}, {"member": "Al_C–Al_C", "note": "Its own record has further notes. In Al_C–Al_C(0), Al has left its site. In Al_C–Al_C(-1), Al has left its site. DD-r²SCAN's, HISS's and r²SCAN's rest on an extended curve.", "DD-r²SCAN": 0.08}, {"member": "Al_C–Si_C", "note": "Its own record has further notes."}, {"member": "Al_C–S_C", "HSE06": 0.04, "DD-r²SCAN": 0.07, "HISS": 0.08, "r²SCAN": 0.01}, {"member": "Al_C–Ge_C", "note": "Its own record has further notes."}, {"member": "Al_C–Sn_C", "note": "Its own record has further notes. In Al_C–Sn_C(0), Al has left its site. In Al_C–Sn_C(-1), Al has left its site. HSE06's, DD-r²SCAN's, HISS's and r²SCAN's rest on an extended curve."}]}, {"quantity": "the classical barrier to capturing a hole, in eV, where the level is in the gap and the curves give one under 2.5"}]}